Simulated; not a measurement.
{"material": "CaZrO₃/KNbO₃ on KNbO₃(001)", "family": "junctions of perovskite oxides", "design": {"substrate": "KNbO3", "face": "001", "first": "CaZrO3", "second": "KNbO3"}, "junction": "CaZrO₃/KNbO₃ on KNbO₃(001)", "structure": "perovskite", "substrate": "KNbO₃", "face": "(001)", "method": {"program": "dft", "version": "0.2.0 for most permittivities and relaxations of superlattices", "settings": "PAW at 520 eV. Each layer is relaxed in r²SCAN as a strained bulk crystal. Its band edges are those of a dielectric-dependent hybrid, which is PBE0 with its share of exact exchange set once to the inverse of the layer's electronic permittivity in r²SCAN. r²SCAN adds the shifts from a finer k-mesh and from spin–orbit coupling. The potentials at the atoms of an r²SCAN superlattice line up the two layers, whose middles are held while the interfaces relax, and the barriers are the mean of its two interfaces'."}, "check_against_measurements": {"summary": "The barrier for holes was compared with five measured junctions (Schafranek et al., 2011; Treske et al., 2015; Baniecki et al., 2017; Kim et al., 2019; Hoffmann et al., 2026), which are too few for a verdict. Two of the five are photoemission values that their authors think 0.3 and 0.4 eV too small, and two more junctions were left out since laboratories disagree. Its mean error was 0.58 eV in a value, more than the measured values' mean size of 0.34 eV, and 0.43 eV in a change between two junctions, which beats predicting no change (0.73 eV) only through one of the five. Two barriers calculated as 1.1 eV were measured as 0.16 and 0.30 eV, and one calculated as −0.54 eV as 0.15 eV. HSE06, which hadn't been chosen beforehand, did better on the same five, with 0.37 eV in a value and 0.16 eV in a change. The barrier for electrons did worse than predicting no change, with a mean error of 1.2 eV on six junctions, whose values were derived from valence offsets and gaps, or from tunnelling fits that their authors call underestimates (Kim et al., 2017 and 2019; Cho et al., 2021). Alloys and the gaps are unchecked.", "properties": {"barrier for holes": {"bar": "missed, with too few cases, an error in a change of 0.43 eV, against a bar of 0.35 and 0.73 for predicting no change, and an error in a value of 0.58 eV, against a bar of 0.17", "least_change_taken_as_resolved": "0.75 eV"}}, "failed": {"barrier for electrons": "an error in a change of 0.83 eV, against a bar of 0.13 and 0.27 for predicting no change"}}, "warnings": "An alloy is one small ordered cell, the interfaces are undoped, and the atoms don't vibrate. Whether a layer could be grown, or would relax its strain, separate or take another structure, is untested. Each bulk layer keeps a centre of inversion, so a ferroelectric is calculated unpolarised. The superlattice's free planes can polarise. In five junctions with a titanate, barring their moves in the plane changed the r²SCAN line-up by up to 0.05 eV. Relaxed in the DFT code's r²SCAN, eleven alloys' lattice constants lay from 0.1% below to 0.8% above the interpolated ones, so an alloy's strains can be out by that much. Two B cations in equal amounts are in rock-salt order, whose gap may be far from a random alloy's. The layers share an AO plane at one interface and a BO₂ plane at the other, and the barriers are the mean of the two. Those planes leave no charge even where the cations' valences differ, so any electron gas is left out.", "definitions": "The barrier for electrons is the second layer's conduction edge less the first's, and that for holes is the first's valence edge less the second's. Of the four methods, the last is the result, and the only one that the check against measurements speaks of. The substrate only sets the lattice in the plane. Strain is positive under tension, against a lattice that in an alloy is interpolated linearly between calculated ones.", "barriers_from_the_first_layer_into_the_second_eV": {"r²SCAN": {"electrons": -2.424, "holes": -0.143}, "HSE06": {"electrons": -2.579, "holes": -0.171}, "dielectric-dependent hybrid": {"electrons": -2.729, "holes": -0.523}, "that hybrid with spin–orbit coupling": {"electrons": -2.766, "holes": -0.516}}, "calculated_alignment": "straddling (type I)", "layers": [{"material": "CaZrO₃", "is_an_ordered_model_of_an_alloy": false, "strains_along_the_cell_vectors_in_the_plane_percent": [-0.34, -0.34], "principal_strains_in_the_plane_percent": [-0.34, -0.34], "strain_along_the_growth_percent": 0.19, "mean_bonds_A": {"Zr–O": 2.097}, "mean_B_O_B_angles_degrees": {"in the plane": 145.8, "across the plane": 144.6}, "electronic_permittivity_r2scan": 4.26, "share_of_exact_exchange": 0.235, "orbitals_of_the_edges_r2scan": {"valence": {"O 2p": 0.989, "Zr 4p": 0.011}, "conduction": {"O 2p": 0.032, "Zr 4d": 0.967}}, "gap_eV": {"r²SCAN": 4.514, "HSE06": 5.578, "dielectric-dependent hybrid": 6.186, "that hybrid with spin–orbit coupling": 6.171}, "structure_before_relaxing_A": {"symbols": ["O", "O", "O", "O", "O", "O", "O", "O", "O", "O", "O", "O", "Zr", "Zr", "Zr", "Zr", "Ca", "Ca", "Ca", "Ca"], "cell": [[5.652, 0.0, 0.0], [0.0, 5.652, 0.0], [0.0, 0.0, 8.036165]], "positions": [[1.2717, 1.5543, -0.200904], [4.0977, 1.2717, 0.200904], [1.5543, 4.3803, -0.200904], [4.3803, 4.0977, 0.200904], [0.2826, 0.0, 2.009041], [2.5434, 2.826, 2.009041], [1.2717, 1.5543, 4.218987], [4.0977, 1.2717, 3.817178], [1.5543, 4.3803, 4.218987], [4.3803, 4.0977, 3.817178], [-0.2826, 0.0, 6.027124], [3.1086, 2.826, 6.027124], [0.0, 0.0, 0.0], [2.826, 2.826, 0.0], [0.0, 0.0, 4.018083], [2.826, 2.826, 4.018083], [2.826, 0.0, 2.009041], [0.0, 2.826, 2.009041], [2.826, 0.0, 6.027124], [0.0, 2.826, 6.027124]]}, "structure_after_relaxing_A": {"symbols": ["O", "O", "O", "O", "O", "O", "O", "O", "O", "O", "O", "O", "Zr", "Zr", "Zr", "Zr", "Ca", "Ca", "Ca", "Ca"], "cell": [[5.652, 0.0, 0.0], [0.0, 5.652, 0.0], [0.0, 0.0, 8.034855]], "positions": [[1.119762, 1.70435, 7.579679], [3.945762, 1.12165, 0.455177], [1.706238, 4.53035, 7.579679], [4.532238, 3.94765, 0.455177], [0.599873, 0.22756, 2.008714], [2.226127, 3.05356, 2.008714], [1.119762, 1.70435, 4.472605], [3.945762, 1.12165, 3.562251], [1.706238, 4.53035, 4.472605], [4.532238, 3.94765, 3.562251], [5.052127, -0.22756, 6.026142], [3.425873, 2.59844, 6.026142], [0.0, 0.0, -0.0], [2.826, 2.826, -0.0], [0.0, 0.0, 4.017428], [2.826, 2.826, 4.017428], [2.887495, -0.261866, 2.008714], [-0.061495, 2.564134, 2.008714], [2.764505, 0.261866, 6.026142], [0.061495, 3.087866, 6.026142]]}}, {"material": "KNbO₃", "is_an_ordered_model_of_an_alloy": false, "strains_along_the_cell_vectors_in_the_plane_percent": [0.0, 0.0], "principal_strains_in_the_plane_percent": [0.0, 0.0], "strain_along_the_growth_percent": 0.0, "mean_bonds_A": {"Nb–O": 1.998}, "mean_B_O_B_angles_degrees": {"in the plane": 180.0, "across the plane": 180.0}, "electronic_permittivity_r2scan": 5.73, "share_of_exact_exchange": 0.174, "orbitals_of_the_edges_r2scan": {"valence": {"O 2p": 1.0}, "conduction": {"Nb 4d": 1.0}}, "gap_eV": {"r²SCAN": 1.947, "HSE06": 2.828, "dielectric-dependent hybrid": 2.934, "that hybrid with spin–orbit coupling": 2.889}, "structure_before_relaxing_A": {"symbols": ["O", "O", "O", "O", "O", "O", "O", "O", "O", "O", "O", "O", "Nb", "Nb", "Nb", "Nb", "K", "K", "K", "K"], "cell": [[5.652, 0.0, 0.0], [0.0, 5.652, 0.0], [0.0, 0.0, 7.992]], "positions": [[1.2717, 1.5543, -0.199828], [4.0977, 1.2717, 0.199828], [1.5543, 4.3803, -0.199828], [4.3803, 4.0977, 0.199828], [0.28256, 0.0, 1.998], [2.54344, 2.826, 1.998], [1.2717, 1.5543, 4.195828], [4.0977, 1.2717, 3.796172], [1.5543, 4.3803, 4.195828], [4.3803, 4.0977, 3.796172], [-0.28256, 0.0, 5.994], [3.10856, 2.826, 5.994], [0.0, 0.0, 0.0], [2.826, 2.826, 0.0], [0.0, 0.0, 3.996], [2.826, 2.826, 3.996], [2.826, 0.0, 1.998], [0.0, 2.826, 1.998], [2.826, 0.0, 5.994], [0.0, 2.826, 5.994]]}, "structure_after_relaxing_A": {"symbols": ["O", "O", "O", "O", "O", "O", "O", "O", "O", "O", "O", "O", "Nb", "Nb", "Nb", "Nb", "K", "K", "K", "K"], "cell": [[5.652, 0.0, 0.0], [0.0, 5.652, 0.0], [0.0, 0.0, 7.992261]], "positions": [[1.413109, 1.412932, 7.992041], [4.239109, 1.413068, 0.00022], [1.412891, 4.238932, 7.992041], [4.238891, 4.239068, 0.00022], [-0.000508, -0.000347, 1.998065], [2.826508, 2.825653, 1.998065], [1.413109, 1.412932, 3.99635], [4.239109, 1.413068, 3.99591], [1.412891, 4.238932, 3.99635], [4.238891, 4.239068, 3.99591], [5.652508, 0.000347, 5.994196], [2.825492, 2.826347, 5.994196], [0.0, -0.0, 0.0], [2.826, 2.826, 0.0], [0.0, -0.0, 3.99613], [2.826, 2.826, 3.99613], [2.825328, -0.000307, 1.998065], [0.000672, 2.825693, 1.998065], [2.826672, 0.000307, 5.994196], [-0.000672, 2.826307, 5.994196]]}}], "superlattice": {"thicknesses_A": {"CaZrO₃": 22.1, "KNbO₃": 26.0}, "atoms_held": [1, 3, 6, 8, 11, 14, 17, 20, 23, 26, 29, 31, 34, 36, 39, 42, 45, 48, 51, 53, 56, 59, 63, 66, 70, 73, 76, 79, 82, 85, 89, 92, 95, 98, 102, 105, 108, 111, 115, 118], "structure_before_relaxing_A": {"symbols": ["O", "O", "O", "O", "O", "O", "O", "O", "O", "O", "O", "O", "O", "O", "O", "O", "O", "O", "O", "O", "O", "O", "O", "O", "O", "O", "O", "O", "O", "O", "O", "O", "O", "Zr", "Zr", "Zr", "Zr", "Zr", "Zr", "Zr", "Zr", "Zr", "Zr", "Zr", "Ca", "Ca", "Ca", "Ca", "Ca", "Ca", "Ca", "Ca", "Ca", "Ca", "Ca", "O", "O", "O", "O", "O", "O", "O", "O", "O", "O", "O", "O", "O", "O", "O", "O", "O", "O", "O", "O", "O", "O", "O", "O", "O", "O", "O", "O", "O", "O", "O", "O", "O", "O", "O", "O", "O", "O", "O", "Nb", "Nb", "Nb", "Nb", "Nb", "Nb", "Nb", "Nb", "Nb", "Nb", "Nb", "Nb", "Nb", "K", "K", "K", "K", "K", "K", "K", "K", "K", "K", "K", "K", "K"], "cell": [[5.652, 0.0, 0.0], [0.0, 5.652, 0.0], [0.0, 0.0, 48.0707]], "positions": [[1.119762, 1.70435, 47.615523], [1.119762, 1.70435, 7.579679], [1.119762, 1.70435, 15.614534], [3.945762, 1.12165, 8.490032], [3.945762, 1.12165, 16.524887], [1.706238, 4.53035, 47.615523], [1.706238, 4.53035, 7.579679], [1.706238, 4.53035, 15.614534], [4.532238, 3.94765, 8.490032], [4.532238, 3.94765, 16.524887], [0.599873, 0.22756, 2.008714], [0.599873, 0.22756, 10.043569], [0.599873, 0.22756, 18.078424], [2.226127, 3.05356, 2.008714], [2.226127, 3.05356, 10.043569], [2.226127, 3.05356, 18.078424], [1.119762, 1.70435, 4.472605], [1.119762, 1.70435, 12.50746], [1.119762, 1.70435, 20.542315], [3.945762, 1.12165, 3.562251], [3.945762, 1.12165, 11.597106], [3.945762, 1.12165, 19.631961], [1.706238, 4.53035, 4.472605], [1.706238, 4.53035, 12.50746], [1.706238, 4.53035, 20.542315], [4.532238, 3.94765, 3.562251], [4.532238, 3.94765, 11.597106], [4.532238, 3.94765, 19.631961], [5.052127, 5.42444, 6.026142], [5.052127, 5.42444, 14.060997], [3.425873, 2.59844, 6.026142], [3.425873, 2.59844, 14.060997], [3.425873, 2.59844, 22.095852], [-0.0, -0.0, -0.0], [-0.0, -0.0, 8.034855], [-0.0, -0.0, 16.06971], [2.826, 2.826, 8.034855], [2.826, 2.826, 16.06971], [-0.0, -0.0, 4.017428], [-0.0, -0.0, 12.052283], [-0.0, -0.0, 20.087138], [2.826, 2.826, 4.017428], [2.826, 2.826, 12.052283], [2.826, 2.826, 20.087138], [2.887495, 5.390134, 2.008714], [2.887495, 5.390134, 10.043569], [2.887495, 5.390134, 18.078424], [5.590505, 2.564134, 2.008714], [5.590505, 2.564134, 10.043569], [5.590505, 2.564134, 18.078424], [2.764505, 0.261866, 6.026142], [2.764505, 0.261866, 14.060997], [0.061495, 3.087866, 6.026142], [0.061495, 3.087866, 14.060997], [0.061495, 3.087866, 22.095852], [1.413109, 1.412932, 24.093697], [1.413109, 1.412932, 32.085958], [1.413109, 1.412932, 40.078219], [4.239109, 1.413068, 24.094137], [4.239109, 1.413068, 32.086398], [4.239109, 1.413068, 40.078659], [4.239109, 1.413068, 0.00022], [1.412891, 4.238932, 24.093697], [1.412891, 4.238932, 32.085958], [1.412891, 4.238932, 40.078219], [4.238891, 4.239068, 24.094137], [4.238891, 4.239068, 32.086398], [4.238891, 4.239068, 40.078659], [4.238891, 4.239068, 0.00022], [5.651492, 5.651653, 26.091982], [5.651492, 5.651653, 34.084243], [5.651492, 5.651653, 42.076504], [2.826508, 2.825653, 26.091982], [2.826508, 2.825653, 34.084243], [2.826508, 2.825653, 42.076504], [1.413109, 1.412932, 28.090267], [1.413109, 1.412932, 36.082528], [1.413109, 1.412932, 44.074789], [4.239109, 1.413068, 28.089827], [4.239109, 1.413068, 36.082088], [4.239109, 1.413068, 44.074349], [1.412891, 4.238932, 28.090267], [1.412891, 4.238932, 36.082528], [1.412891, 4.238932, 44.074789], [4.238891, 4.239068, 28.089827], [4.238891, 4.239068, 36.082088], [4.238891, 4.239068, 44.074349], [0.000508, 0.000347, 22.095852], [0.000508, 0.000347, 30.088113], [0.000508, 0.000347, 38.080374], [0.000508, 0.000347, 46.072635], [2.825492, 2.826347, 30.088113], [2.825492, 2.826347, 38.080374], [2.825492, 2.826347, 46.072635], [-0.0, -0.0, 24.093917], [-0.0, -0.0, 32.086178], [-0.0, -0.0, 40.078439], [2.826, 2.826, 24.093917], [2.826, 2.826, 32.086178], [2.826, 2.826, 40.078439], [2.826, 2.826, 0.0], [-0.0, -0.0, 28.090047], [-0.0, -0.0, 36.082308], [-0.0, -0.0, 44.074569], [2.826, 2.826, 28.090047], [2.826, 2.826, 36.082308], [2.826, 2.826, 44.074569], [2.825328, 5.651693, 26.091982], [2.825328, 5.651693, 34.084243], [2.825328, 5.651693, 42.076504], [0.000672, 2.825693, 26.091982], [0.000672, 2.825693, 34.084243], [0.000672, 2.825693, 42.076504], [2.826672, 0.000307, 22.095852], [2.826672, 0.000307, 30.088113], [2.826672, 0.000307, 38.080374], [2.826672, 0.000307, 46.072635], [5.651328, 2.826307, 30.088113], [5.651328, 2.826307, 38.080374], [5.651328, 2.826307, 46.072635]]}, "structure_after_relaxing_A": {"symbols": ["O", "O", "O", "O", "O", "O", "O", "O", "O", "O", "O", "O", "O", "O", "O", "O", "O", "O", "O", "O", "O", "O", "O", "O", "O", "O", "O", "O", "O", "O", "O", "O", "O", "Zr", "Zr", "Zr", "Zr", "Zr", "Zr", "Zr", "Zr", "Zr", "Zr", "Zr", "Ca", "Ca", "Ca", "Ca", "Ca", "Ca", "Ca", "Ca", "Ca", "Ca", "Ca", "O", "O", "O", "O", "O", "O", "O", "O", "O", "O", "O", "O", "O", "O", "O", "O", "O", "O", "O", "O", "O", "O", "O", "O", "O", "O", "O", "O", "O", "O", "O", "O", "O", "O", "O", "O", "O", "O", "O", "Nb", "Nb", "Nb", "Nb", "Nb", "Nb", "Nb", "Nb", "Nb", "Nb", "Nb", "Nb", "Nb", "K", "K", "K", "K", "K", "K", "K", "K", "K", "K", "K", "K", "K"], "cell": [[5.652, 0.0, 0.0], [0.0, 5.652, 0.0], [0.0, 0.0, 48.0707]], "positions": [[1.206, 1.725025, 47.985829], [1.119762, 1.70435, 7.579679], [1.120501, 1.694592, 15.582181], [3.945762, 1.12165, 8.490032], [3.9155, 1.107088, 16.500625], [1.710038, 4.488851, 47.999274], [1.706238, 4.53035, 7.579679], [1.686054, 4.524649, 15.621878], [4.532238, 3.94765, 8.490032], [4.518048, 3.956537, 16.562657], [0.516382, 0.20793, 2.040158], [0.599873, 0.22756, 10.043569], [0.567976, 0.285522, 18.066493], [2.328599, 2.99551, 2.006377], [2.226127, 3.05356, 10.043569], [2.231978, 3.00085, 18.060023], [1.122882, 1.685194, 4.474586], [1.119762, 1.70435, 12.50746], [0.970225, 1.839233, 20.508963], [3.898279, 1.064472, 3.589288], [3.945762, 1.12165, 11.597106], [3.943223, 1.177533, 19.618324], [1.700981, 4.509556, 4.45382], [1.706238, 4.53035, 12.50746], [1.687897, 4.562925, 20.235914], [4.573257, 3.892059, 3.592939], [4.532238, 3.94765, 11.597106], [4.488218, 3.988937, 19.806558], [5.038767, 5.413037, 6.037199], [5.052127, 5.42444, 14.060997], [3.434528, 2.587775, 6.031088], [3.425873, 2.59844, 14.060997], [3.191853, 2.811364, 22.18024], [0.014041, -0.037843, 0.044541], [0.0, 0.0, 8.034855], [-0.019977, 0.018832, 16.060849], [2.826, 2.826, 8.034855], [2.81871, 2.824649, 16.059751], [-0.028356, -0.003396, 4.044182], [0.0, 0.0, 12.052283], [0.024362, 0.034641, 20.045058], [2.846847, 2.816967, 4.036974], [2.826, 2.826, 12.052283], [2.739276, 2.805109, 20.058019], [2.830768, 5.407953, 1.963837], [2.887495, 5.390134, 10.043569], [2.850343, 5.389329, 18.102023], [5.615486, 2.58935, 1.965917], [5.590505, 2.564134, 10.043569], [5.552509, 2.613942, 18.157315], [2.751677, 0.257565, 6.014683], [2.764505, 0.261866, 14.060997], [0.068293, 3.083723, 6.019276], [0.061495, 3.087866, 14.060997], [-0.076373, 3.098277, 22.118241], [1.381262, 1.430052, 23.966452], [1.413109, 1.412932, 32.085958], [1.41447, 1.462143, 40.071628], [4.249256, 1.385857, 24.187394], [4.239109, 1.413068, 32.086398], [4.238377, 1.462537, 40.083877], [4.008936, 1.307309, 0.394699], [1.395152, 4.166118, 23.972105], [1.412891, 4.238932, 32.085958], [1.418913, 4.282795, 40.069356], [4.261964, 4.200931, 24.229095], [4.238891, 4.239068, 32.086398], [4.236359, 4.283046, 40.082039], [4.394048, 4.046456, 0.416503], [5.755596, 5.634182, 26.106862], [5.651492, 5.651653, 34.084243], [5.674382, 5.664705, 42.059272], [2.791744, 2.799798, 26.102797], [2.826508, 2.825653, 34.084243], [2.805877, 2.844676, 42.082184], [1.456728, 1.410708, 28.124295], [1.413109, 1.412932, 36.082528], [1.417789, 1.409086, 44.101431], [4.286891, 1.408938, 28.07521], [4.239109, 1.413068, 36.082088], [4.240119, 1.414211, 44.02589], [1.459757, 4.234532, 28.119414], [1.412891, 4.238932, 36.082528], [1.424391, 4.22604, 44.103742], [4.280888, 4.240566, 28.074765], [4.238891, 4.239068, 36.082088], [4.237521, 4.23107, 44.026855], [-0.184895, -0.176771, 22.199527], [0.010131, -0.004351, 30.090455], [0.000508, 0.000347, 38.080374], [-0.100207, -0.001726, 46.019205], [2.857846, 2.822804, 30.09423], [2.825492, 2.826347, 38.080374], [2.950101, 2.834362, 46.111756], [-0.010003, 0.133948, 24.103877], [0.0, 0.0, 32.086178], [0.002007, -0.107037, 40.090232], [2.849529, 2.949684, 24.098249], [2.826, 2.826, 32.086178], [2.824685, 2.722978, 40.066134], [2.756507, 2.810351, 0.012251], [-0.106581, 0.00254, 28.095612], [0.0, 0.0, 36.082308], [-0.002985, 0.147857, 44.089707], [2.710845, 2.827586, 28.098654], [2.826, 2.826, 36.082308], [2.838537, 2.968289, 44.049056], [2.807505, 5.67877, 26.117555], [2.825328, 5.651693, 34.084243], [2.825744, 5.672318, 42.066648], [-0.012925, 2.853719, 26.127319], [0.000672, 2.825693, 34.084243], [0.005326, 2.842145, 42.066771], [2.824705, 0.09838, 22.137562], [2.8063, -0.000539, 30.105989], [2.826672, 0.000307, 38.080374], [2.826313, 0.077285, 46.02012], [5.628641, 2.825808, 30.104225], [5.651328, 2.826307, 38.080374], [5.647126, 2.903305, 46.018674]]}}, "run_times": ["r²SCAN relaxation of a strained layer in the DFT code, 4 runs (20 atoms): 16 to 40 s each on 16 vCPUs (AMD EPYC, Intel Xeon).", "r²SCAN bands and permittivity of a strained layer in the DFT code, 2 runs (20 atoms): 78 to 92 s each on 16 vCPUs (Intel Xeon).", "r²SCAN, HSE06, dielectric-dependent hybrid and spin–orbit levels of a strained layer in the DFT code, 2 runs (20 atoms): 92 to 165 s each on 16 vCPUs (AMD EPYC, Intel Xeon).", "r²SCAN relaxation of the superlattice (120 atoms): 291 s on 16 vCPUs (AMD EPYC)."]}